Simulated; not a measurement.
{"compound": "Ni(C13H15)2", "formula": "C26H30Ni", "g_per_mol": 401.2, "ligands_with_charges_guessed_from_their_bond_lengths": {"C13H15": "CC(C)(C)[c-]1ccc2ccccc21, bound by 3 C"}, "crystal": "The start is a measured structure (at 150 K, Bauer et al., 2011, doi:10.1107/S1600536811028510; COD 2231552). As it's used here, it's in P-1 and is made of molecules, with 2 C26H30Ni in a primitive cell.", "method": "Plane-wave PAW DFT in VASP 6.6.1, at 520 eV, without spin–orbit coupling. rev-vdW-DF2 relaxed the crystal, with its cell and in its starting symmetry unless a mode at Γ proved clearly unstable, and the free molecule. r²SCAN-D4, r²SCAN+rVV10 and, in all but the dearest crystals, PBE0-D4 are single points on those structures. The compound is taken to stay this crystal and to evaporate whole: melting, other crystal forms, the loss of a ligand and decomposition weren't calculated, so a value doesn't show that it can be sublimed. Each molecule is in a cube that keeps it over 9 Å from its images, with a dipole correction. The crystal's k-mesh is 2×2×2 for its energies, in a primitive cell of 9.7×10.9×11.1 Å, and repeats over at least 10.5 Å for its relaxation. PBE0's exact exchange is cut off at 7 Å in both phases. No larger or smaller molecule was tried in the vapour. Its vibrations weren't calculated, so it has no vapour pressure, and the crystal's stability is untested.", "known_errors": ["In a check against measurements, rev-vdW-DF2 met our marks for enthalpies and temperatures, but missed our mark for changes between like compounds. They're mostly halides, carbonyls, cyclopentadienyls and β-diketonates, with no amide or alkoxide. Some vibrations, single points and gases' shapes were redone after its first scores.", "On 69 measured crystals the enthalpy's mean error was 13% in rev-vdW-DF2, 13% in r²SCAN-D4, 19% in r²SCAN+rVV10 and 11% in PBE0-D4, with biases of +8%, +3%, +17% and +3%. Part of that is the measurements', as two of one compound differ by 13% on average, in the 39 that have several. In rev-vdW-DF2 the change between 92 like pairs was off by 14 kJ/mol (81% of its mean size), with the right sign in 40 of the 53 changes of 10 kJ/mol or more.", "On 29, the kelvins at which a measured pressure is reached were off by 8%, 12%, 8% and 12%, in that order of methods, and the pressures by a mean 1.0, 1.6, 1.0 and 1.7 powers of ten. For the 16 metal-organics, hypothetical packings included, log10 of the calculated pressure over the measured one averaged +1.2, +1.9, +0.1 and +2.4, and 9 M(acac)3's entropies of sublimation were 12 to 20% too high, which r²SCAN+rVV10's high enthalpies offset.", "Hypothetical packings were off by 24% in 25 enthalpies and 15% in 6 temperatures, in rev-vdW-DF2. The worst temperature, ZrBr4's, was off by -44%.", "A second DFT program, our DFT code, repeated 44 early crystals' static energies on the same structures. It differed by a mean 1.5% in r²SCAN+rVV10, but was always lower in rev-vdW-DF2: by 4 to 7% for compounds with carbon, and by up to 18% for halides.", "In small crystals, 680 eV (six tested) or finer grids (five) moved the static energies by 0.6% at most. Another 3 Å on the least vacuum and the mesh's least repeat (eleven) moved them by up to 0.3%, or 2% in SbI3. A larger cell for the vibrations moved six crystals' entropies by up to 1.6%, and their lowest optical modes by up to 7%, but in 39 whose first cell had forces of over 0.04 eV/Å it moved the entropy by up to 6%, and in 17 of those a low mode by 10 to 58%. ", "For a random 30 early molecules of over 35 atoms, a longer search of the gas's shapes, from another seed, gained at most 0.6 kJ/mol (0.3% of the static energy). "], "spin": {"net_unpaired_electrons": "0", "about": "The lowest that was found in r²SCAN, for the molecule in its starting shape. It's held in both phases, with the crystal's molecules parallel.", "others_in_kJ_per_mol_above_it": {"2": 84}}, "sublimation": [{"change": "Ni(C13H15)2, crystal → Ni(C13H15)2, gas", "static_energy_kJ_per_mol": {"rev-vdW-DF2": 140.4, "r²SCAN-D4": 128.0, "r²SCAN+rVV10": 146.2, "PBE0-D4": 123.4, "range": "22.8 kJ/mol, 17% of their mean size"}, "enthalpy_at_298_K_kJ_per_mol_guessed_as_2RT_less": {"rev-vdW-DF2": 135.4, "r²SCAN-D4": 123.0, "r²SCAN+rVV10": 141.2, "PBE0-D4": 118.4, "range": "22.8 kJ/mol, 18% of their mean size"}}], "parts_of_the_first_static_energy_kJ_per_mol": {"parting_the_rigid_molecules_in_rev-vdW-DF2": 144.1, "their_relaxing_in_the_gas_in_rev-vdW-DF2": -3.7, "the_D4_term_of_r²SCAN-D4": 92.3, "the_D4_term_of_PBE0-D4": 146.3}, "in_rev-vdW-DF2": {"mean_bonds_Å": {"measured": {"Ni–C": 2.058}, "relaxed_crystal": {"Ni–C": 2.052}, "gas": {"Ni–C": 2.046}}, "crystal": {"density_g_per_cm3": 1.333, "short_contacts_between_molecules_Å": {"C···H": 2.58, "C···C": 3.26, "H···H": 2.17, "Ni···C": 4.37}, "space_group": "P-1", "hall_symbol": "-P 1", "cell_Å_and_degrees": [9.678, 10.875, 11.09, 68.403, 67.413, 85.267], "fractional_sites": "Ni 0.5000 0.0000 0.0000; Ni 0.0000 0.5000 0.5000; C 0.3668 0.9699 0.6675; C 0.4673 0.8695 0.6695; C 0.3765 0.0686 0.7172; C 0.5779 0.8635 0.7235; C 0.4902 0.0670 0.7662; C 0.5908 0.9621 0.7722; C 0.7973 0.7624 0.9184; C 0.9405 0.9351 0.6834; C 0.9139 0.9659 0.9039; C 0.8335 0.9123 0.8360; C 0.5333 0.1569 0.8180; C 0.6697 0.1164 0.8377; C 0.6944 0.9867 0.8309; C 0.6056 0.4239 0.8928; C 0.7117 0.3648 0.9501; C 0.6503 0.5211 0.7578; C 0.8652 0.4014 0.8741; C 0.8029 0.5601 0.6816; C 0.9124 0.5001 0.7397; C 0.1868 0.5853 0.7831; C 0.2512 0.3996 0.6918; C 0.3355 0.6317 0.5278; C 0.2070 0.5436 0.6584; C 0.8836 0.6562 0.5412; C 0.0372 0.6671 0.5220; C 0.0614 0.5608 0.6340; H 0.2821 0.9727 0.6239; H 0.4598 0.7951 0.6273; H 0.2986 0.1473 0.7148; H 0.6531 0.7829 0.7252; H 0.9020 0.7128 0.9156; H 0.7416 0.7157 0.8747; H 0.7248 0.7429 0.0287; H 0.8884 0.8980 0.6298; H 0.9731 0.0415 0.6226; H 0.0433 0.8827 0.6821; H 0.0121 0.9087 0.9106; H 0.8388 0.9586 0.0107; H 0.9554 0.0707 0.8419; H 0.4871 0.2518 0.8163; H 0.7382 0.1725 0.8606; H 0.4866 0.3946 0.9551; H 0.6740 0.2885 0.0554; H 0.5672 0.5670 0.7132; H 0.9453 0.3528 0.9212; H 0.1592 0.6897 0.7608; H 0.2915 0.5748 0.8026; H 0.0973 0.5237 0.8805; H 0.1596 0.3282 0.7770; H 0.3481 0.3885 0.7231; H 0.2847 0.3736 0.5979; H 0.3484 0.6094 0.4349; H 0.4421 0.6138 0.5439; H 0.3175 0.7381 0.5044; H 0.8313 0.7246 0.4737; H 0.1229 0.7401 0.4338"}, "gas": {"Ni(C13H15)2": {"search": "The learned potential OrbMol-v2 relaxed 24 shaken starts, with any groups turned, and no other isomer tried. DFT relaxed the shape that it has in the crystal's start, and the potential's lowest. They ended within 0.3 kJ/mol.", "ligand_atoms_at_bonding_distance": "Ni has 10 C", "dipole_D": 0.0, "structure_Å": "Ni 0.000 0.000 0.000; C -2.111 2.945 -2.430; C 2.111 -2.945 2.430; C -3.215 2.287 -1.873; C 3.215 -2.287 1.873; C -0.876 2.297 -2.536; C 0.876 -2.297 2.536; C -3.118 0.970 -1.410; C 3.118 -0.970 1.410; C -0.767 0.979 -2.084; C 0.767 -0.979 2.084; C -1.894 0.297 -1.512; C 1.894 -0.297 1.512; C -3.146 -1.882 0.595; C -3.305 -2.498 -1.842; C -1.501 -3.464 -0.399; C 3.146 1.882 -0.595; C 3.305 2.498 1.842; C 1.501 3.464 0.399; C -2.336 -2.203 -0.674; C 2.336 2.203 0.674; C 0.372 0.072 -2.017; C -0.372 -0.072 2.017; C -0.099 -1.202 -1.585; C 0.099 1.202 1.585; C -1.441 -1.049 -1.101; C 1.441 1.049 1.101; H -2.219 3.969 -2.793; H 2.219 -3.969 2.793; H -4.173 2.807 -1.807; H 4.173 -2.807 1.807; H -0.013 2.809 -2.968; H 0.013 -2.809 2.968; H -3.997 0.487 -0.982; H 3.997 -0.487 0.982; H -3.900 -2.668 0.764; H -3.668 -0.917 0.531; H -2.485 -1.852 1.473; H -3.972 -1.648 -2.045; H -2.744 -2.716 -2.765; H -3.927 -3.376 -1.601; H -2.155 -4.267 -0.022; H -0.723 -3.272 0.357; H -1.014 -3.836 -1.314; H 3.900 2.668 -0.764; H 3.668 0.917 -0.531; H 2.485 1.852 -1.473; H 3.972 1.648 2.045; H 3.927 3.376 1.601; H 2.744 2.716 2.765; H 2.155 4.267 0.022; H 0.723 3.272 -0.357; H 1.014 3.836 1.314; H 1.356 0.266 -2.438; H -1.356 -0.266 2.438; H 0.488 -2.118 -1.563; H -0.488 2.118 1.563"}}}, "doubts": ["Some of these results are doubtful; see the notes after them."], "notes_on_the_results": {"doubts": ["The crystal's energy on its relaxation's coarser mesh and grids differs by 4% of the static energy, so the crystal's structure and any entropy are less sure."]}, "run_times": ["r²SCAN single point on a molecule, to choose its spin, in VASP, 2 runs (57 atoms): 88 to 139 s each on 16 vCPUs (Intel Xeon).", "rev-vdW-DF2 relaxation of a crystal and its cell in VASP (114 atoms): 638 s on 16 vCPUs (AMD EPYC).", "single points on a crystal, up to r²SCAN+rVV10, in VASP (114 atoms): 949 s on 16 vCPUs (AMD EPYC).", "single points on a crystal, up to PBE0, in VASP (114 atoms): 5,884 s on 32 vCPUs (AMD EPYC).", "rev-vdW-DF2 single point on a molecule in its crystal's shape, in VASP, 2 runs (57 atoms): 201 to 236 s each on 16 vCPUs (AMD EPYC).", "a search of a molecule's shapes, with the learned potential OrbMol-v2 (57 atoms): 218 s on 8 vCPUs (AMD EPYC).", "rev-vdW-DF2 relaxation of a molecule in VASP, 2 runs (57 atoms): 1,267 to 1,423 s each on 16 vCPUs (AMD EPYC).", "single points on a molecule, up to r²SCAN+rVV10, in VASP (57 atoms): 862 s on 16 vCPUs (AMD EPYC).", "single points on a molecule, up to PBE0, in VASP (57 atoms): 431 s on 16 vCPUs (AMD EPYC)."]}